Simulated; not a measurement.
{"formula": "Ca2Ni4AlGe3", "space_group": "P-4m2", "property": "electric field gradients and quadrupole couplings", "method": {"name": "r²SCAN", "program": "our DFT code", "known_error": "In our tests on 74 crystals, 83 quadrupole couplings of various elements lay typically 10% from the measured ones, and within 25% four times in five, though small ones can be far off."}, "notes": ["The gradients are for atoms at rest. Vzz is the tensor's principal value of largest size. A coupling is the size of eQVzz/h, for the isotope's tabulated quadrupole moment Q (Stone, IAEA, INDC(NDS)-0833, 2021). A site's number counts its element's sites in the structure's order."], "caution": "Some of these results are doubtful; see the notes after them.", "structure": {"cell": {"a": 4.029, "c": 9.921}, "sites": [["Ca", "2g", 0, 0.5, 0.2463], ["Ni", "1a", 0, 0, 0], ["Ni", "1b", 0.5, 0.5, 0], ["Ni", "2g", 0, 0.5, 0.6345], ["Al", "1c", 0.5, 0.5, 0.5], ["Ge", "1d", 0, 0, 0.5], ["Ge", "2g", 0, 0.5, 0.8743]], "relaxed_in": "r²SCAN", "starting_structure": "a calculated one from the Alexandria database"}, "values": {"sites": {"Ca": {"Vzz_1e21_V_per_m2": 1.02, "asymmetry": 0.72, "isotope": "43Ca", "quadrupole_coupling_size_MHz": 1.0, "highest_NQR_line_MHz": 0.203}, "Ni1": {"Vzz_1e21_V_per_m2": 0.27, "asymmetry": 0.0, "isotope": "61Ni", "quadrupole_coupling_size_MHz": 1.06, "highest_NQR_line_MHz": 0.528}, "Ni2": {"Vzz_1e21_V_per_m2": 0.36, "asymmetry": 0.0, "isotope": "61Ni", "quadrupole_coupling_size_MHz": 1.4, "highest_NQR_line_MHz": 0.699}, "Ni3": {"Vzz_1e21_V_per_m2": 2.19, "asymmetry": 0.45, "isotope": "61Ni", "quadrupole_coupling_size_MHz": 8.59, "highest_NQR_line_MHz": 4.44}, "Al": {"Vzz_1e21_V_per_m2": -1.54, "asymmetry": 0.0, "Vzz_axis": "along c", "isotope": "27Al", "quadrupole_coupling_size_MHz": 5.47, "highest_NQR_line_MHz": 1.64}, "Ge1": {"Vzz_1e21_V_per_m2": -4.54, "asymmetry": 0.0, "isotope": "73Ge", "quadrupole_coupling_size_MHz": 21.5, "highest_NQR_line_MHz": 3.58}, "Ge2": {"Vzz_1e21_V_per_m2": -0.75, "asymmetry": 0.74, "isotope": "73Ge", "quadrupole_coupling_size_MHz": 3.53, "highest_NQR_line_MHz": 0.562}}}, "ground_state": {"method": "r²SCAN", "program": "our DFT code", "energy_above_hull_meV_per_atom": 50, "magnetic_order": "none"}, "notes_on_the_results": {"notes": ["By Löwdin's projections, Al's p orbital along the axis of Vzz holds 0.90 electrons, and the two across it 0.70 each on average. These counts move charge from anions to cations, so they compare only between sites with like neighbours, and to about 0.03 electron. In our tests such counts followed large changes of a gradient, but not always those of about 10%.", "The gradient at Ni1, Ni2 and Ni3 is less sure than the known error says. In our repeats of gradients over 0.3 × 10²¹ V/m² that passed our other checks, our DFT code's and VASP's sizes differed by over a quarter at 17 of 48 sites of Ni and 12 of 44 of Ir, against 4% of all others.", "At Ca, Ni1, Ni2, Ni3, Ge1 and Ge2, a coarser mesh of k-points may change the gradient by up to a quarter, or by 0.04 × 10²¹ V/m² where it is small."]}, "run_times": {"this_property": ["Our DFT code, r²SCAN single point with electric field gradients (10 atoms, 2,400 k-points): 39 s on 16 vCPUs (AMD EPYC).", "Our DFT code, r²SCAN single point with electric field gradients (10 atoms, 1,152 k-points): 69 s on 4 vCPUs (AMD EPYC).", "Our DFT code, r²SCAN single point (10 atoms, 576 k-points): 50 s on 4 vCPUs (AMD EPYC).", "Together these used 18 vCPU-minutes."]}}